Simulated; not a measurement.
{"material": "Ca2Ir2Si", "space_group": "C2/c (15)", "method": "Plane-wave PAW DFT in our DFT code, on a perfect, fully ordered crystal, which may really be disordered, or stable only at another pressure or temperature. The main method, r²SCAN, relaxed it at 0 K within its space group, and searched its primitive cell for a lower electronic or magnetic state. Its Fermi surface is in r²SCAN, PBEsol, LAK (the meta-GGA of Lebeda, Aschebrock and Kümmel), HSE06 and r²SCAN with spin–orbit coupling, all from that structure and any moments, with no further search. Spin–orbit coupling is left out unless it's named. The interpolated bands were cut into sheets at a row of energies, for a thermal mean at 295 K, and Chambers's formula was summed over the electrons' semiclassical orbits on them, without magnetic breakdown. Except in any section on phonons, the scattering isn't calculated. Every state is assumed to have either the same mean free path λ or the same relaxation time, whose size then cancels from the weak-field Hall coefficient.", "definitions": "The Hall tensor R is that of E = (R B) × J, and is negative for electrons. Its mean is a third of its trace. The Hall density is 1/|eR|, from that mean, and counts the carriers only for a single round pocket. ρλ is the resistivity times an equal path, and its mean is that of the mean conductivity. The Hall mobility is the size of the mean R over the mean resistivity, so in an anisotropic metal it mixes directions. It's left out where the anisotropy is extreme, or puts it above the mobility for every choice of axes. The ballistic conductance is per area of the named plane. x lies along a, y in the plane of a and b, and z at right angles to both.", "tests": "Our tests, as shares of a Hall tensor's largest component (or of 0.5e-10 m³/C, if that is more), for assumed scattering: in the main method, finer meshes and sheets moved about 4,000 metals' tensors at 0 K by a median 0.3%, about one in 100 by over 10%, and the worst by 56%. Our own sum over the triangles stands in for the orbits where the usual sheets failed, where ρλ differs over tenfold between directions, or where the tensors at 0 and 295 K lie very far apart. In PBEsol, VASP with BoltzTraP2 repeated 131 cells of up to 8 atoms within a median 2.5% for equal paths and 5% for equal times, though a tenth were over about 20% off, and the worst 73%. The finer settings moved the mean transverse magnetoresistance at 100 T nm by a median 0.3% of itself and up to 20%, where it's over 0.001%. HSE06's k-mesh is twice as coarse as the others', and neither it nor the phonons' meshes were tested.", "lab_check": "Our Hall coefficients missed their lab check, which was fixed beforehand for equal paths. In 15 nonmagnetic compounds at room temperature, two of them silicides and none an aluminide, the main method's differed from the measured ones by a median 59%, with one sign wrong, and 5 of 14 elements' signs were wrong too. For equal times the compounds' differed by 57%, with no sign wrong. With the phonons' own scattering they differed by 39%, with no sign wrong, in the 14 that gave a value. Most of the measurements are of films or were read off figures, and three doubtful ones were left out. Other studies of three of our worst misses, which we looked for only afterwards, differ from those used by up to tenfold and lie nearer to ours, so these figures may overstate our errors up to twofold.", "doubts": ["Some of these results are doubtful; see the notes after them."], "with_the_phonons'_scattering": "Its phonons weren't calculated, so its stability is unchecked too.", "Hall_coefficient_at_295_K_for_assumed_scattering_1e-10_m3_C": {"r²SCAN": {"equal_mean_free_paths": {"xx": -2.66, "xz": -4.75, "yy": -7.13, "zx": 0.203, "zz": 15.2, "mean": 1.8}, "equal_relaxation_times": {"xx": -0.496, "xz": -3.64, "yy": -8.3, "zx": 0.556, "zz": 13.4, "mean": 1.54}}, "PBEsol": {"equal_mean_free_paths": {"xx": -1.33, "xz": -6.01, "yy": -4.45, "zx": 0.398, "zz": 21.5, "mean": 5.23}, "equal_relaxation_times": {"xx": 0.507, "xz": -3.84, "yy": -5.53, "zx": 0.174, "zz": 14.8, "mean": 3.27}}, "LAK": {"equal_mean_free_paths": {"xx": -3.28, "xz": -3.31, "yy": -8.21, "zx": 2.13, "zz": 11.9, "mean": 0.154}, "equal_relaxation_times": {"xx": -0.951, "xz": -3.08, "yy": -9.0, "zx": 1.77, "zz": 12.2, "mean": 0.738}}, "HSE06": {"equal_mean_free_paths": {"xx": -5.25, "xz": -3.75, "yy": -7.05, "zx": 8.29, "zz": 20.6, "mean": 2.77}, "equal_relaxation_times": {"xx": -3.4, "xz": -3.72, "yy": -6.85, "zx": 6.62, "zz": 17.9, "mean": 2.55}}, "r²SCAN with spin–orbit coupling": {"equal_mean_free_paths": {"xx": -3.69, "xz": -2.86, "yy": -9.03, "zx": 11.3, "zz": 20.9, "mean": 2.72}, "equal_relaxation_times": {"xx": -2.58, "xz": -2.39, "yy": -8.67, "zx": 10.3, "zz": 16.6, "mean": 1.79}}}, "its_mean_for_equal_paths": {"sign": "All 5 methods with a value have it positive, though they share that assumption.", "range_across_methods_1e-10_m3_C": 5.08, "as_percent_of_their_mean_size": 200.0}, "from_that_mean": {"r²SCAN": {"sign": "as of holes", "Hall_density_1e22_per_cm3": 3.46, "Hall_density_per_atom": 0.698, "Hall_mobility_for_each_nm_of_path_cm2_V_s": 0.456}, "PBEsol": {"sign": "as of holes", "Hall_density_1e22_per_cm3": 1.19, "Hall_density_per_atom": 0.241, "Hall_mobility_for_each_nm_of_path_cm2_V_s": 1.36}, "HSE06": {"sign": "as of holes", "Hall_density_1e22_per_cm3": 2.25, "Hall_density_per_atom": 0.455, "Hall_mobility_for_each_nm_of_path_cm2_V_s": 0.636}, "r²SCAN with spin–orbit coupling": {"sign": "as of holes", "Hall_density_1e22_per_cm3": 2.29, "Hall_density_per_atom": 0.463, "Hall_mobility_for_each_nm_of_path_cm2_V_s": 0.614}}, "by_band_in_r²SCAN_for_equal_paths": {"about": "The bands near the Fermi level, upwards in energy, but for those with next to no part. Two that a screw axis sticks together on a face of the zone count as one.", "bands": [{"percent_of_the_conductivity": 0.1, "part_of_the_mean_Hall_coefficient_1e-10_m3_C": 0.323}, {"percent_of_the_conductivity": 44.8, "part_of_the_mean_Hall_coefficient_1e-10_m3_C": 11.4}, {"percent_of_the_conductivity": 55.0, "part_of_the_mean_Hall_coefficient_1e-10_m3_C": -9.9}, {"percent_of_the_conductivity": 0.0, "part_of_the_mean_Hall_coefficient_1e-10_m3_C": -0.014}]}, "magnetoresistance": {"about": "The rise of the resistivity in a field, in % and to no finer than 0.001, for equal paths. It depends only on the field times the path. A mean is over fields and currents along x, y and z. These values have no lab check.", "transverse_mean": {"r²SCAN": {"100 T nm": 1.8, "1000 T nm": 48.0}, "PBEsol": {"100 T nm": 1.7, "1000 T nm": 47.0}, "LAK": {"100 T nm": 1.8, "1000 T nm": 48.0}, "HSE06": {"100 T nm": 1.6, "1000 T nm": 43.0}, "r²SCAN with spin–orbit coupling": {"100 T nm": 1.3, "1000 T nm": 45.0}}, "longitudinal_mean": {"r²SCAN": {"100 T nm": 0.9, "1000 T nm": 25.0}, "PBEsol": {"100 T nm": 0.92, "1000 T nm": 25.0}, "LAK": {"100 T nm": 0.88, "1000 T nm": 25.0}, "HSE06": {"100 T nm": 0.94, "1000 T nm": 24.0}, "r²SCAN with spin–orbit coupling": {"100 T nm": 0.78, "1000 T nm": 25.0}}, "in_r²SCAN_at_100_T_nm": {"field along x": {"current along x": 1.1, "current along y": 3.4, "current along z": 1.6}, "field along y": {"current along x": 1.3, "current along y": 0.92, "current along z": 1.2}, "field along z": {"current along x": 0.93, "current along y": 2.3, "current along z": 0.67}}}, "Fermi_surface": {"r²SCAN": {"rho_lambda_1e-16_ohm_m2": {"xx": 81.3, "xz": 21.9, "yy": 56.3, "zx": 21.9, "zz": 29.4, "mean": 39.6}, "mean_speed_1e5_m_s": 4.95, "ballistic_conductance_1e15_S_m2": {"(001)": 0.268, "(100)": 0.122, "(010)": 0.157, "(110)": 0.148, "(101)": 0.186, "(011)": 0.201, "(111)": 0.174}}, "PBEsol": {"rho_lambda_1e-16_ohm_m2": {"xx": 74.1, "xz": 20.0, "yy": 53.7, "zx": 20.0, "zz": 28.7, "mean": 38.4}, "mean_speed_1e5_m_s": 4.59, "ballistic_conductance_1e15_S_m2": {"(001)": 0.272, "(100)": 0.13, "(010)": 0.164, "(110)": 0.154, "(101)": 0.19, "(011)": 0.206, "(111)": 0.179}}, "LAK": {"rho_lambda_1e-16_ohm_m2": {"xx": 82.9, "xz": 22.1, "yy": 58.4, "zx": 22.1, "zz": 29.5, "mean": 40.3}, "mean_speed_1e5_m_s": 5.06, "ballistic_conductance_1e15_S_m2": {"(001)": 0.265, "(100)": 0.119, "(010)": 0.152, "(110)": 0.144, "(101)": 0.184, "(011)": 0.198, "(111)": 0.171}}, "HSE06": {"rho_lambda_1e-16_ohm_m2": {"xx": 89.7, "xz": 22.8, "yy": 66.9, "zx": 22.8, "zz": 30.7, "mean": 43.6}, "mean_speed_1e5_m_s": 6.19, "ballistic_conductance_1e15_S_m2": {"(001)": 0.251, "(100)": 0.111, "(010)": 0.137, "(110)": 0.13, "(101)": 0.173, "(011)": 0.182, "(111)": 0.159}}, "r²SCAN with spin–orbit coupling": {"rho_lambda_1e-16_ohm_m2": {"xx": 88.9, "xz": 25.0, "yy": 74.4, "zx": 25.0, "zz": 32.1, "mean": 44.3}, "mean_speed_1e5_m_s": 4.42, "ballistic_conductance_1e15_S_m2": {"(001)": 0.248, "(100)": 0.112, "(010)": 0.128, "(110)": 0.123, "(101)": 0.17, "(011)": 0.176, "(111)": 0.151}}}, "at_0_K": {"Hall_coefficient_1e-10_m3_C": {"r²SCAN": {"equal_mean_free_paths": {"xx": -1.67, "xz": -4.52, "yy": -7.27, "zx": 2.96, "zz": 19.4, "mean": 3.47}, "equal_relaxation_times": {"xx": -0.497, "xz": -3.91, "yy": -8.62, "zx": 1.74, "zz": 15.9, "mean": 2.27}}, "LAK": {"equal_mean_free_paths": {"xx": -3.08, "xz": -2.91, "yy": -8.3, "zx": 3.65, "zz": 12.7, "mean": 0.446}, "equal_relaxation_times": {"xx": -1.07, "xz": -3.65, "yy": -9.28, "zx": 3.65, "zz": 16.4, "mean": 2.01}}, "HSE06": {"equal_mean_free_paths": {"xx": -4.85, "xz": -3.67, "yy": -6.95, "zx": 9.12, "zz": 22.1, "mean": 3.45}, "equal_relaxation_times": {"xx": -3.43, "xz": -3.69, "yy": -6.93, "zx": 6.82, "zz": 18.2, "mean": 2.6}}, "r²SCAN with spin–orbit coupling": {"equal_mean_free_paths": {"xx": -3.56, "xz": -2.77, "yy": -8.88, "zx": 12.4, "zz": 22.3, "mean": 3.3}, "equal_relaxation_times": {"xx": -2.79, "xz": -2.31, "yy": -9.06, "zx": 10.8, "zz": 16.9, "mean": 1.69}}}, "largest_change_of_a_component_with_finer_meshes_and_sheets_in_r²SCAN": {"equal_mean_free_paths": {"1e-10_m3_C": 0.039, "percent_of_the_largest_component": 0.2}, "equal_relaxation_times": {"1e-10_m3_C": 0.024, "percent_of_the_largest_component": 0.2}}}, "copper_calculated_likewise": {"Hall_coefficient_at_295_K_1e-10_m3_C": {"with_the_phonons'_scattering": {"r²SCAN": -0.399, "PBEsol": -0.389, "RPBE": -0.477}, "equal_mean_free_paths": {"r²SCAN": -0.357, "PBEsol": -0.358, "LAK": -0.35, "HSE06": -0.375}, "equal_relaxation_times": {"r²SCAN": -0.452, "PBEsol": -0.453, "LAK": -0.444, "HSE06": -0.472}}, "transverse_magnetoresistance_at_100_T_nm_percent": {"r²SCAN": 0.027, "PBEsol": 0.027, "LAK": 0.027, "HSE06": 0.028}}, "structure_in_r²SCAN": {"conventional_cell": {"lengths_A": [9.677, 5.8205, 7.2869], "angles_deg": [90.0, 100.45, 90.0]}, "primitive_vectors_A": [[4.8385, -2.9103, 0.0], [4.8385, 2.9103, 0.0], [-1.3211, 0.0, 7.1661]], "fractional_sites": [["Ca", 0.0145, 0.2774, 0.1389], ["Ca", 0.7226, 0.9855, 0.3611], ["Ca", 0.9855, 0.7226, 0.8611], ["Ca", 0.2774, 0.0145, 0.6389], ["Ir", 0.7753, 0.4896, 0.51], ["Ir", 0.5104, 0.2247, 0.99], ["Ir", 0.2247, 0.5104, 0.49], ["Ir", 0.4896, 0.7753, 0.01], ["Si", 0.435, 0.565, 0.25], ["Si", 0.565, 0.435, 0.75]]}, "notes_on_the_results": {"doubts": ["In r²SCAN its bands' parts of the mean Hall coefficient for equal paths nearly cancel, so unequal scattering could change even its sign.", "In r²SCAN its ρλ differs 4.2-fold between directions, so a polycrystal's Hall coefficient can lie far from this mean."]}, "run_times": ["r²SCAN relaxation of the crystal, with a search for lower electronic states, in our DFT code (10 atoms): 434 s on 32 vCPUs (Intel Xeon).", "r²SCAN Fermi sheets at 295 K, with their orbits in a magnetic field, in our DFT code (10 atoms): 199 s on 16 vCPUs (AMD EPYC).", "r²SCAN Fermi sheets at 0 K, with their orbits in a magnetic field, in our DFT code, 2 runs (10 atoms): 68 to 243 s each on 16 vCPUs (AMD EPYC, Intel Xeon).", "PBEsol Fermi sheets at 295 K, with their orbits in a magnetic field, in our DFT code (10 atoms): 110 s on 16 vCPUs (Intel Xeon).", "LAK Fermi sheets at 295 K, with their orbits in a magnetic field, in our DFT code (10 atoms): 156 s on 16 vCPUs (AMD EPYC).", "LAK Fermi sheets at 0 K, with their orbits in a magnetic field, in our DFT code (10 atoms): 57 s on 16 vCPUs (AMD EPYC).", "HSE06 Fermi sheets at 295 K, with their orbits in a magnetic field, in our DFT code (10 atoms): 150 s on 16 vCPUs (Intel Xeon).", "HSE06 Fermi sheets at 0 K, with their orbits in a magnetic field, in our DFT code (10 atoms): 178 s on 16 vCPUs (Intel Xeon).", "r²SCAN with spin–orbit coupling Fermi sheets at 295 K, with their orbits in a magnetic field, in our DFT code (10 atoms): 503 s on 16 vCPUs (Intel Xeon).", "r²SCAN with spin–orbit coupling Fermi sheets at 0 K, with their orbits in a magnetic field, in our DFT code (10 atoms): 195 s on 16 vCPUs (AMD EPYC)."]}